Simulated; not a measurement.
{"formula": "Mg2PdAg5", "space_group": "Pbam", "property": "plasma frequency and Fermi velocity", "method": {"name": "r²SCAN", "program": "The DFT code and BoltzTraP2 26.3.1", "known_error": "In our tests on 28 metals, its plasma frequencies missed the measured ones by 13% in the median and were mostly too high, most of all in the magnets Fe and FeSn, at 1.7 and 2.6 times the measured."}, "notes": ["BoltzTraP2 interpolated the bands from 12730 irreducible k-points. The sums over the Fermi surface are at 300 K, without spin–orbit coupling. The plasma frequency is Drude's, unscreened. All electrons are taken to have one mean free path λ, which isn't calculated. Correlations that make electrons heavier are left out."], "structure": {"cell": {"a": 5.822, "b": 11.632, "c": 4.011}, "sites": [["Mg", "4g", 0.2259, 0.1169, 0], ["Pd", "2b", 0, 0, 0.5], ["Ag", "2d", 0, 0.5, 0.5], ["Ag", "4g", 0.2378, 0.3724, 0], ["Ag", "4h", 0.0172, 0.7498, 0.5]], "relaxed_in": "r²SCAN", "starting_structure": "a calculated one from the Alexandria database"}, "values": {"plasma_frequency_eV": 6.78, "rms_fermi_velocity_1e5_m_per_s": 10.0, "resistivity_times_mean_free_path_1e-16_ohm_m2": 11.1, "lowest_plasma_frequency_eV": 6.43, "highest_plasma_frequency_eV": 7.11, "resistivity_times_mean_free_path_along_best_axis_1e-16_ohm_m2": 10.5, "resistivity_times_mean_free_path_along_worst_axis_1e-16_ohm_m2": 12.1}, "ground_state": {"method": "r²SCAN", "program": "dft", "energy_above_hull_meV_per_atom": 27, "magnetic_order": "none"}, "notes_on_the_results": {"notes": ["The plasma frequency is 7.11 eV along c, 6.79 along b and 6.43 along a, with a root mean square of 6.78. On their own k-mesh, these sums have 0.30 states per eV and atom at the Fermi level.", "The resistivity times λ is 10.5 × 10⁻¹⁶ Ω m² along c, 10.8 along b and 12.1 along a, with a harmonic mean of 11.1."]}, "run_times": {"this_property": ["r²SCAN single point with band energies, 42 runs (16 atoms, 180 k-points): from 12 s (bands at 60 k-points) to 2.5 min (bands at 704 k-points) on 16 vCPUs, summing to 31 min.", "BoltzTraP2, band interpolation and Boltzmann transport, 5 runs (16 atoms, 8 bands): from 14 s (60 irreducible k-points) to 43 s (2,280 irreducible k-points) on 4 vCPUs (AMD EPYC), summing to 1.7 min.", "BoltzTraP2, band interpolation and Boltzmann transport, 2 runs (16 atoms, 8 bands): 2.7 min (6,335 irreducible k-points) and 8.6 min (12,730 irreducible k-points) on 32 vCPUs.", "Together these used 14 vCPU-hours."]}}